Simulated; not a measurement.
{"formula": "Bi2Te2BrCl", "space_group": "P3m1", "property": "refractive index and optical absorption", "method": {"name": "r²SCAN with spin–orbit coupling, by independent particles, with the shift that would give HSE06's gap without the coupling, and without excitons, local fields or phonons", "program": "dft", "known_error": "In our tests it missed 15 measured gaps of compounds of Tl, Pb or Bi by 0.4 eV on average, mostly too low, and eight refractive indices were 4% too high."}, "notes": ["Each transition is smeared by 0.1 eV, which limits how well an onset is placed.", "Local fields would lower the index and the absorption most for light polarised perpendicular to its layers. In our tests on four layered semiconductors, that index less the one within the layers was 0.2 to 0.6 too high, so a large birefringence may be half the real one, and a small one many times too small or of the wrong sign.", "The remaining notes are on the crystal's structure and ground state.", "The ground state's two gaps alone don't show whether spin–orbit coupling has inverted the bands.", "Without spin–orbit coupling, the gap in r²SCAN+rVV10 of a compound of Pb, Bi or Po can be far wider than the real one, as it is in PbTe and Bi₂Te₃.", "With spin–orbit coupling a gap in r²SCAN+rVV10 is usually too narrow, unless the bands are inverted, so it needn't be nearer the real one than the gap without."], "caution": "Some of these results are doubtful; see the notes after them.", "values": {"refractive_index_at_long_wavelengths": 3.35, "electronic_permittivity": 11.2, "refractive_index_at_589_nm": 3.58, "refractive_index_at_589_nm_by_polarisation": {"across c": 3.72, "along c": 3.34}, "birefringence_at_long_wavelengths": 0.605, "birefringence_at_589_nm": 0.38, "abbe_number": null, "onset_of_direct_absorption_at_1_per_μm_eV": 0.88, "onset_above_band_gap_eV": 0.08, "onset_of_direct_absorption_at_10_per_μm_eV": 1.58, "direct_absorption_at_589_nm_per_μm": 19, "efficiency_of_an_ideal_solar_cell_0.5_μm_thick_by_direct_absorption_percent": 24.1}, "structure": {"cell": {"a": 4.269, "c": 12.949}, "sites": [["Bi", "1a", 0, 0, 0], ["Bi", "1b", "1/3", "2/3", 0.486], ["Te", "1a", 0, 0, 0.3516], ["Te", "1b", "1/3", "2/3", 0.8655], ["Br", "1c", "2/3", "1/3", 0.6312], ["Cl", "1c", "2/3", "1/3", 0.1282]], "relaxed_in": "r²SCAN+rVV10", "starting_structure": "a calculated one from the Open Quantum Materials Database"}, "ground_state": {"method": "r²SCAN+rVV10", "program": "dft", "energy_above_hull_meV_per_atom": 0, "magnetic_order": "none"}, "notes_on_the_results": {"notes": ["Every transition is moved up by 0.26 eV, which without the coupling would make the least direct gap 1.75 eV, as in HSE06. The coupling narrows r²SCAN's least direct gap by 0.92 eV, to 0.57 eV, which the shift makes 0.84 eV. It narrows r²SCAN's band gap by 0.93 eV, and the same change turns the 1.73 eV in HSE06 into 0.80 eV.", "Some polarisation reaches 1 per μm at 0.85 eV, and at 1.38 eV all of them do, a spread of 0.53 eV. By axis, it is first reached at 0.85 eV across c and 1.38 eV along c.", "Up to 8 eV, the mean ε₂, smoothed by 0.1 eV, has peaks of 14 at 3.1 eV and 11 at 5.0 eV.", "Light of 589 nm lies above the direct gap, so the index there is the real part of a complex one, which we haven't tested and which can change fast with the wavelength. The mean index rises by 0.0220 from 656 to 486 nm, for an Abbe number of 117.3, which doesn't count, since the crystal absorbs at or near those wavelengths.", "Sunlight (AM1.5G) offers 54.4 mA/cm² above the band gap of 0.80 eV, of which a film 500 nm thick on a mirror, with no reflection at its front, absorbs 50.6. With only the radiative loss of a perfect absorber with that gap, a film's efficiency would be 24.1%.", "Without the coupling, by the same functional and shift, absorption would reach 1 per μm at 2.05 eV, which is 0.32 eV above its band gap of 1.73 eV; the spread between polarisations would be 0.39 eV; at 589 nm the absorption would be 1.1 per μm and the index 3.62; a film's efficiency would be 20.3%.", "HSE06's own gap with the coupling is 0.68 eV, where this spectrum takes 0.80."]}, "run_times": {"this_property": ["r²SCAN single point, 2 runs (6 atoms): 7 s (225 k-points) and 8 s (54 k-points) on 4 vCPUs.", "r²SCAN single point with band energies, 4 runs (6 atoms, 54 k-points): from 7 s (bands at 21 k-points) to 16 s (bands at 57 k-points) on 4 vCPUs, summing to 49 s.", "HSE06 single point with band energies (6 atoms, 144 k-points, bands at 3 k-points): 31 s on 16 vCPUs (AMD EPYC).", "r²SCAN+SOC single point with band energies (6 atoms, 54 k-points, with a search for the band edges over many further k-points): 6 s on 16 vCPUs (AMD EPYC).", "r²SCAN+SOC single point with independent-particle optics (6 atoms, 288 k-points, 7,776-point k-mesh for the optics, 148 bands): 15 min on 16 vCPUs (Intel Xeon).", "r²SCAN single point with independent-particle optics (6 atoms, 288 k-points, 7,776-point k-mesh for the optics, 74 bands): 76 s on 16 vCPUs (AMD EPYC).", "r²SCAN single point with independent-particle optics (6 atoms, 144 k-points, 74 bands, k·p interpolation between the k-points): 27 s on 4 vCPUs (Intel Xeon).", "Together these used 4.7 vCPU-hours."]}}